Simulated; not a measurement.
{"formula": "Al2BiAs", "space_group": "I-42d", "property": "surface energy and band edges", "of": {"face": "(0 0 1)", "termination": "half a plane of Al, with BiAs at 1.49 Å beneath it as cut"}, "method": {"name": "r²SCAN+rVV10 on a slab, with HSE06 for the band edges that are marked so", "program": "dft", "known_error": "In our tests on ten faces, ionisation energies were on average 0.4 eV off in HSE06 and 0.8 in r²SCAN, and up to 1.1 and 1.7 too low (MgO), and seven faces' affinities 0.3 and 0.4 eV off on average, and up to 0.9 and 1.2; the surface energy is untested."}, "notes": ["The band edges are the crystal's own, and leave out the face's states in the gap.", "The cut leaves half of one plane on each side, and a face that ends in a whole plane can have very different values.", "The cut breaks 5.5 Al–As (2.48 Å) and 5.5 Al–Bi (2.72 Å) bonds per nm², for the two new faces together.", "The slab is bare and stoichiometric. A learned potential (PET-OMat) chose its cut and starting positions, from which r²SCAN+rVV10 relaxed it, with its middle held. A reconstruction may have been missed.", "The remaining notes are on the crystal's structure and ground state.", "Without spin–orbit coupling, the gap in r²SCAN+rVV10 of a compound of Pb, Bi or Po can be far wider than the real one, as it is in PbTe and Bi₂Te₃.", "With spin–orbit coupling a gap in r²SCAN+rVV10 is usually too narrow, so it needn't be nearer the real one than the gap without."], "caution": "Some of these results are doubtful; see the notes after them.", "structure": {"cell": {"a": 6.004, "c": 11.914}, "sites": [["Al", "8d", 0.2852, 0.25, 0.125], ["Bi", "4a", 0, 0, 0], ["As", "4b", 0, 0, 0.5]], "relaxed_in": "r²SCAN+rVV10", "starting_structure": "a calculated one from the Alexandria database", "slab": {"atoms": 32, "thickness_A": 23.8, "surface_cell": {"a": 6.0, "b": 6.0, "gamma": 90.0}}}, "values": {"surface_energy_J_per_m2": 0.92, "ionisation_energy_eV": 5.23, "electron_affinity_eV": 4.02, "ionisation_energy_hse06_eV": 5.34, "electron_affinity_hse06_eV": 3.94, "gap_at_face_eV": 0.88, "empty_surface_states_below_conduction_bottom_eV": 0.33, "tensile_surface_stress_averaged_over_directions_N_per_m": 0.3, "outer_atoms_move_out_from_slab_middle_A": {"Al": -1.75}}, "ground_state": {"method": "r²SCAN+rVV10", "program": "dft", "energy_above_hull_meV_per_atom": 44, "magnetic_order": "none"}, "notes_on_the_results": {"notes": ["Relaxing moves Al atoms by up to 1.8 Å, so the values are of a face that has rearranged, and may no longer end as it was cut.", "The values leave out spin–orbit coupling, which takes the crystal's gap from 1.21 to 0.91 eV, and can move both band edges."]}, "run_times": {"this_property": ["The learned potential PET-OMat, first guess at the structure, which DFT may not use (8 atoms): 11 s on 4 vCPUs (AMD EPYC).", "The learned potential PET-OMat, screening and relaxations of candidate slabs, 4 runs (at most 128 atoms): from 48 s (1 face) to 6.0 min (13 faces) on 16 vCPUs (AMD EPYC), summing to 9.3 min.", "r²SCAN+rVV10 relaxation in a fixed cell, 8 runs (cell with vacuum): from 18 s (24 atoms, 9 k-points, 4 steps) to 1.9 min (64 atoms, 8 k-points, 10 steps) on 16 vCPUs (AMD EPYC), summing to 7.3 min.", "r²SCAN+rVV10 single point, 8 runs: from 8 s (8 atoms, 54 k-points) to 34 s (24 atoms, 9 k-points, cell with vacuum) on 4 vCPUs (AMD EPYC), summing to 2.7 min.", "r²SCAN+rVV10 single point, 15 runs: from 16 s (24 atoms, 25 k-points, cell with vacuum) to 3.1 min (64 atoms, 45 k-points, cell with vacuum) on 16 vCPUs (AMD EPYC), summing to 11 min.", "r²SCAN+rVV10 single point with band energies, 4 runs (cell with vacuum): from 37 s (32 atoms, 25 k-points, bands at 16 k-points) to 2.1 min (64 atoms, 15 k-points, bands at 17 k-points) on 16 vCPUs (AMD EPYC), summing to 5.0 min.", "r²SCAN+rVV10 single point with band energies, 2 runs (8 atoms, bands at 1 k-point): 7 s (75 k-points) and 7 s (32 k-points) on 4 vCPUs (AMD EPYC).", "HSE06 single point with band energies (8 atoms, 75 k-points, bands at 4 k-points): 27 s on 16 vCPUs (AMD EPYC).", "HSE06 single point, 4 runs (cell with vacuum): from 40 s (24 atoms, 9 k-points) to 2.6 min (48 atoms, 6 k-points) on 16 vCPUs (AMD EPYC), summing to 6.5 min.", "Together these used 11 vCPU-hours.", "These runs were for 5 cuts of its faces together."]}}